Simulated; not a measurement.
{"formula": "Ti2NbMo3", "space_group": "Imma", "property": "electric field gradients and quadrupole couplings", "method": {"name": "r²SCAN", "program": "dft", "known_error": "In our tests on 74 crystals, 83 quadrupole couplings of various elements lay typically 10% from the measured ones, and within 25% four times in five, though small ones can be far off."}, "notes": ["The gradients are for atoms at rest. Vzz is the tensor's principal value of largest size. A coupling is the size of eQVzz/h, for the isotope's tabulated quadrupole moment Q (Stone, IAEA, INDC(NDS)-0833, 2021). A site's number counts its element's sites in the structure's order."], "caution": "Some of these results are doubtful; see the notes after them.", "structure": {"cell": {"a": 4.486, "b": 6.376, "c": 13.459}, "sites": [["Ti", "4e", 0, 0.25, 0.1671], ["Ti", "4e", 0, 0.25, 0.4964], ["Nb", "4e", 0, 0.25, 0.836], ["Mo", "4a", 0, 0, 0], ["Mo", "8h", 0, 0.0021, 0.6673]], "relaxed_in": "r²SCAN", "starting_structure": "a calculated one from the Alexandria database"}, "values": {"sites": {"Ti1": {"Vzz_1e21_V_per_m2": 0.17, "asymmetry": 0.74, "isotope": "49Ti", "quadrupole_coupling_size_MHz": 1.0, "highest_NQR_line_MHz": 0.202}, "Ti2": {"Vzz_1e21_V_per_m2": -0.26, "asymmetry": 0.79, "isotope": "49Ti", "quadrupole_coupling_size_MHz": 1.53, "highest_NQR_line_MHz": 0.305}, "Nb": {"Vzz_1e21_V_per_m2": -0.78, "asymmetry": 0.21, "Vzz_axis": "along b", "isotope": "93Nb", "quadrupole_coupling_size_MHz": 6.04, "highest_NQR_line_MHz": 1.0}, "Mo1": {"Vzz_1e21_V_per_m2": -0.8, "asymmetry": 0.9, "isotope": "95Mo", "quadrupole_coupling_size_MHz": 0.425, "highest_NQR_line_MHz": 0.114}, "Mo2": {"Vzz_1e21_V_per_m2": 0.27, "asymmetry": 0.49, "isotope": "95Mo", "quadrupole_coupling_size_MHz": 0.144, "highest_NQR_line_MHz": 0.041}}}, "ground_state": {"method": "r²SCAN", "program": "dft", "energy_above_hull_meV_per_atom": 73, "magnetic_order": "none"}, "notes_on_the_results": {"notes": ["At Nb, a coarser mesh of k-points changes the gradient by 7%.", "By Löwdin's projections, Nb's d orbitals hold 4.39 electrons, and dxy + dx²−y² − (dxz + dyz)/2 − dz² is +0.01, with z along the axis of Vzz. These counts move charge from anions to cations, so they compare only between sites with like neighbours, and to about 0.03 electron. A positive imbalance makes Vzz more positive, but uneven p orbitals, which aren't counted, often outweigh it.", "At Ti1, Ti2, Mo1 and Mo2, a coarser mesh of k-points may change the gradient by up to a quarter, or by 0.04 × 10²¹ V/m² where it is small.", "Where the asymmetry is near 1, Vzz's sign and axis say little.", "The remaining notes are on the crystal's structure and ground state.", "The crystal's relaxation began in space group C2/c with 12 atoms in the primitive cell, and ended within 0.03 Å of the higher symmetry of space group Imma."]}, "run_times": {"this_property": ["r²SCAN single point with electric field gradients, 2 runs (12 atoms): 25 s (539 k-points) and 37 s (960 k-points) on 16 vCPUs (Intel Xeon).", "r²SCAN single point (12 atoms, 539 k-points): 18 s on 16 vCPUs (AMD EPYC).", "Together these used 21 vCPU-minutes."]}}